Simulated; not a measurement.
{"formula": "La2Pd4Zn3In", "space_group": "P-4m2", "property": "Bader charges", "method": {"name": "r²SCAN, with Bader's analysis of the density", "program": "our DFT code", "known_error": "In our tests on over 100 crystals, our DFT code's and VASP's mean charges of an element differed by 0.01 e in the median, and by about 0.3 e at most, in perchlorates, where our DFT code's match a calculation with all the electrons."}, "notes": ["Sites are numbered by element in the order of the structure's list, and are given only where an element's atoms differ by 0.05 e or more.", "A Bader charge is not an oxidation state: in a salt it's usually smaller, and in an alloy it also counts how the atoms share the space.", "Our own script averages the atoms' charges, and gives any maximum of the density on a bond between two like atoms of a non-metal or metalloid to those atoms.", "Electrons between the atoms, as in an electride, count as an atom's unless the density has a maximum there."], "values": {"mean_charges_e": {"La": 1.6, "Pd": -0.91, "Zn": 0.07, "In": 0.22}, "charges_of_unlike_sites_e": {"Pd1": -0.69, "Pd2": -0.7, "Pd3": -1.13}, "mean_basin_volumes_Å3": {"La": 22.5, "Pd": 22.3, "Zn": 15.4, "In": 20.5}}, "structure": {"cell": {"a": 4.281, "c": 10.958}, "sites": [["La", "2g", 0, 0.5, 0.2402], ["Pd", "1a", 0, 0, 0], ["Pd", "1b", 0.5, 0.5, 0], ["Pd", "2g", 0, 0.5, 0.6484], ["Zn", "1c", 0.5, 0.5, 0.5], ["Zn", "2g", 0, 0.5, 0.8774], ["In", "1d", 0, 0, 0.5]], "relaxed_in": "r²SCAN", "starting_structure": "a calculated one from the Alexandria database"}, "ground_state": {"method": "r²SCAN", "program": "our DFT code", "energy_above_hull_meV_per_atom": 46, "magnetic_order": "none"}, "run_times": {"this_property": ["Our DFT code, r²SCAN single point with Bader charges (10 atoms, 432 k-points): 48 s on 4 vCPUs (AMD EPYC)."]}}